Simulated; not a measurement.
{"formula": "LaCuTa2O7Cl", "space_group": "P4/mmm", "property": "Bader charges", "method": {"name": "r²SCAN, with Bader's analysis of the density", "program": "our DFT code", "known_error": "In our tests on over 100 crystals, our DFT code's and VASP's mean charges of an element differed by 0.01 e in the median, and by about 0.3 e at most, in perchlorates, where our DFT code's match a calculation with all the electrons."}, "notes": ["Sites are numbered by element in the order of the structure's list, and are given only where an element's atoms differ by 0.05 e or more.", "A Bader charge is not an oxidation state: in a salt it's usually smaller, and in an alloy it also counts how the atoms share the space.", "Our own script averages the atoms' charges, and gives any maximum of the density on a bond between two like atoms of a non-metal or metalloid to those atoms.", "The values leave out spin–orbit coupling.", "The remaining notes are on the crystal's structure and ground state.", "r²SCAN can choose the wrong magnetic order, or give one to a crystal that really has none."], "caution": "The crystal's structure or ground state is in some doubt; see the notes after the results.", "values": {"mean_charges_e": {"La": 2.2, "Cu": 1.22, "Ta": 3.01, "O": -1.26, "Cl": -0.61}, "charges_of_unlike_sites_e": {"O1": -1.39, "O2": -1.09, "O3": -1.31}, "mean_basin_volumes_Å3": {"La": 17.0, "Cu": 11.2, "Ta": 9.4, "O": 14.1, "Cl": 29.8}}, "structure": {"cell": {"a": 3.868, "c": 11.745}, "sites": [["La", "1a", 0, 0, 0], ["Cu", "1d", 0.5, 0.5, 0.5], ["Ta", "2h", 0.5, 0.5, 0.1929], ["O", "1c", 0.5, 0.5, 0], ["O", "2h", 0.5, 0.5, 0.3446], ["O", "4i", 0, 0.5, 0.1558], ["Cl", "1b", 0, 0, 0.5]], "relaxed_in": "r²SCAN", "starting_structure": "a calculated one from the Materials Project"}, "ground_state": {"method": "r²SCAN", "program": "our DFT code", "energy_above_hull_meV_per_atom": 56, "magnetic_order": "antiferromagnetic"}, "notes_on_the_results": {"notes": ["The remaining notes are on the crystal's structure and ground state.", "Without a U, the gap in r²SCAN of a compound with moments on an open d shell can be several times too narrow."]}, "run_times": {"this_property": ["Our DFT code, r²SCAN single point with Bader charges (24 atoms, 400 k-points, spin-polarised): 90 s on 16 vCPUs (AMD EPYC)."]}}